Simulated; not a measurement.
{"formula": "Ba2La3Si3O12F", "space_group": "P6_3/m", "property": "electric field gradients and quadrupole couplings", "method": {"name": "r²SCAN", "program": "dft", "known_error": "In our tests on 74 crystals, 83 quadrupole couplings of various elements lay typically 10% from the measured ones, and within 25% four times in five, though small ones can be far off."}, "notes": ["The gradients are for atoms at rest. Vzz is the tensor's principal value of largest size. A coupling is the size of eQVzz/h, for the isotope's tabulated quadrupole moment Q (Stone, IAEA, INDC(NDS)-0833, 2021). A site's number counts its element's sites in the structure's order.", "The remaining notes are on the crystal's structure and ground state.", "The gap in r²SCAN is typically 20 to 30% too narrow, by our tests."], "caution": "Some of these results are doubtful; see the notes after them.", "structure": {"cell": {"a": 9.937, "c": 7.395}, "sites": [["Ba", "4f", "1/3", "2/3", 0.0029], ["La", "6h", 0.2566, 0.0071, 0.25], ["Si", "6h", 0.0193, 0.638, 0.25], ["O", "6h", 0.0906, 0.5211, 0.25], ["O", "6h", 0.457, 0.2882, 0.25], ["O", "12i", 0.0866, 0.7555, 0.0752], ["F", "2a", 0, 0, 0.25]], "relaxed_in": "r²SCAN", "starting_structure": "a calculated one from the Open Quantum Materials Database"}, "values": {"sites": {"Ba": {"Vzz_1e21_V_per_m2": -2.78, "asymmetry": 0.0, "isotope": "137Ba", "quadrupole_coupling_size_MHz": 15.9, "highest_NQR_line_MHz": 7.94}, "La": {"Vzz_1e21_V_per_m2": 9.11, "asymmetry": 0.62, "Vzz_axis": "at right angles to c (towards a neighbouring O)", "isotope": "139La", "quadrupole_coupling_size_MHz": 45.4, "highest_NQR_line_MHz": 9.33}, "Si": {"Vzz_1e21_V_per_m2": 0.91, "asymmetry": 0.91}, "O1": {"Vzz_1e21_V_per_m2": 4.02, "asymmetry": 0.08, "isotope": "17O", "quadrupole_coupling_size_MHz": 2.49, "highest_NQR_line_MHz": 0.745}, "O2": {"Vzz_1e21_V_per_m2": 4.47, "asymmetry": 0.47, "isotope": "17O", "quadrupole_coupling_size_MHz": 2.76, "highest_NQR_line_MHz": 0.798}, "O3": {"Vzz_1e21_V_per_m2": 3.19, "asymmetry": 0.22, "isotope": "17O", "quadrupole_coupling_size_MHz": 1.98, "highest_NQR_line_MHz": 0.587}, "F": {"Vzz_1e21_V_per_m2": -1.49, "asymmetry": 0.0}}}, "ground_state": {"method": "r²SCAN", "program": "dft", "energy_above_hull_meV_per_atom": 0, "magnetic_order": "none"}, "notes_on_the_results": {"notes": ["Where the asymmetry is near 1, Vzz's sign and axis say little."]}, "run_times": {"this_property": ["r²SCAN single point with electric field gradients (42 atoms, 80 k-points): 11 s on 16 vCPUs (AMD EPYC)."]}}